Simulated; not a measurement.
{"formula": "LiTaTeO6", "space_group": "R3", "property": "spin–orbit splittings at the band edges", "method": {"name": "r²SCAN with spin–orbit coupling", "program": "dft", "known_error": "In our tests on 11 semiconductors with no atom heavier than tellurium, r²SCAN's split-off energies were typically 5% under the measured ones (in Carrier and Wei, arXiv:cond-mat/0403409), while its gaps are usually too narrow, and its spin splittings have had only one test against measurement (Sakano et al., arXiv:1205.3005)."}, "notes": ["The bands, and so the gap, were made self-consistent with spin–orbit coupling, with no atom moved.", "Coordinates of k are in the reciprocal axes of the conventional cell.", "The remaining notes are on the crystal's structure and ground state.", "In a wide-gap oxide of Ti, V, Nb, Ta, Mo or W, the gap in r²SCAN is typically 0 to 15% below the measured edge of absorption, by our tests."], "structure": {"cell": {"a": 5.124, "c": 13.428}, "sites": [["Li", "3a", 0, 0, 0], ["Ta", "3a", 0, 0, 0.28], ["Te", "3a", 0, 0, 0.7807], ["O", "9b", 0.0137, 0.4064, 0.536], ["O", "9b", 0.0458, 0.7065, 0.3691]], "relaxed_in": "r²SCAN", "starting_structure": "a calculated one, made by putting other elements into a structure from the Materials Project or the Crystallography Open Database and relaxing it with the learned potential PET-OMat"}, "values": {"r²SCAN_gap_without_the_coupling_eV": 3.24, "r²SCAN_gap_with_the_coupling_eV": 3.24, "valence_top_at": "near k = (0.12, 0.06, 0.13)", "conduction_bottom_at": "near k = (0.5, −0.49, 1)", "valence_spin_splitting_meV": 3, "conduction_spin_splitting_meV": 1, "conduction_spin_splitting_coefficient_α_eV_Å": 0.08}, "ground_state": {"method": "r²SCAN", "program": "dft", "energy_above_hull_meV_per_atom": 0, "magnetic_order": "none"}, "notes_on_the_results": {"notes": ["Without the coupling, neither edge is a threefold level that lies clear of the other bands, so no split-off energy is given.", "Spins at the valence edge: the band's two branches lie 2.7 meV apart. The edge is a valley away from the k-points at which time reversal makes them meet, so it has no linear coefficient. Of such points the band comes nearest to the edge at Γ, 10 meV lower, near which its branches part by 2αk, with α of 0.10 eV Å along [0 0 1] and next to nothing across it.", "Spins at the conduction edge: the band's two branches lie 1.4 meV apart. The edge lies 0.012 Å⁻¹ from the zone-boundary point k = (0, 0.5, 1), where time reversal makes them meet, and under 1 meV lower than the band there. Near that point they part by 2αk, with a linear coefficient α of 0.08 eV Å roughly along [3 3 −1] and next to nothing across it. The spins keep mostly to one axis, roughly along [3 3 −1]. Their component along it makes up 93% of their squared length, with each direction of k weighted by its splitting squared. The points that are equivalent to it, or nearly, have other axes, and over them all the share is 44%. Rashba's pattern makes up 0% of the spins' squared length, with the same weights."]}, "run_times": {"this_property": ["r²SCAN+SOC single point with band energies (9 atoms, 98 k-points, with a search for the band edges over many further k-points): 14 s on 16 vCPUs (AMD EPYC)."]}}